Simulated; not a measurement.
{"formula": "C22H28Cd3N2O14P2", "space_group": "P-1", "property": "band gap", "method": {"name": "HSE06, without phonons or spin–orbit coupling, but for the values that name the coupling", "program": "dft", "known_error": "In our tests on crystals other than halides to which it gave 4 to 6 eV, HSE06 missed 14 measured band gaps by 0.4 eV on average, nearly always too narrow, and 28 edges of absorption by as much, either way."}, "notes": ["Coordinates of k are in the reciprocal axes of the conventional cell."], "values": {"band_gap_eV": 4.79, "gap_type": "direct", "valence_top_at": "zone-boundary point k = (0, 0.5, 0)", "conduction_bottom_at": "zone-boundary point k = (0, 0.5, 0)", "least_direct_gap_eV": 4.79, "band_gap_with_spin_orbit_eV": 4.79}, "structure": {"cell": {"a": 7.693, "b": 9.166, "c": 9.537, "alpha": 104.72, "beta": 92.96, "gamma": 102.59}, "sites": [["N", "2i", 0.4189, 0.6051, 0.2276], ["H", "2i", 0.0102, 0.376, 0.8441], ["H", "2i", 0.0368, 0.573, 0.3966], ["H", "2i", 0.0933, 0.4731, 0.0761], ["H", "2i", 0.0621, 0.8839, 0.6985], ["H", "2i", 0.201, 0.3798, 0.4293], ["H", "2i", 0.2945, 0.9385, 0.5367], ["H", "2i", 0.2184, 0.3236, 0.2397], ["H", "2i", 0.2815, 0.7768, 0.3025], ["H", "2i", 0.2957, 0.7308, 0.1122], ["H", "2i", 0.3039, 0.3621, 0.7413], ["H", "2i", 0.3839, 0.1971, 0.6581], ["H", "2i", 0.3987, 0.6405, 0.4519], ["H", "2i", 0.4133, 0.5074, 0.1384], ["H", "2i", 0.5047, 0.4904, 0.3709], ["Cd", "1a", 0, 0, 0], ["Cd", "2i", 0.4463, 0.8332, 0.8379], ["C", "2i", 0.0352, 0.9345, 0.6114], ["C", "2i", 0.0564, 0.4874, 0.299], ["C", "2i", 0.0937, 0.5646, 0.1753], ["C", "2i", 0.1171, 0.6376, 0.7499], ["C", "2i", 0.1303, 0.0306, 0.4082], ["C", "2i", 0.165, 0.9644, 0.5202], ["C", "2i", 0.2152, 0.4216, 0.3319], ["C", "2i", 0.272, 0.682, 0.2042], ["C", "2i", 0.2733, 0.0712, 0.3155], ["C", "2i", 0.392, 0.5418, 0.3574], ["C", "2i", 0.3984, 0.2926, 0.7566], ["P", "2i", 0.3502, 0.2172, 0.9145], ["O", "2i", 0.1253, 0.7565, 0.8557], ["O", "2i", 0.1472, 0.1772, 0.9077], ["O", "2i", 0.233, 0.0656, 0.1827], ["O", "2i", 0.2532, 0.6166, 0.6859], ["O", "2i", 0.4336, 0.1152, 0.3727], ["O", "2i", 0.4336, 0.0785, 0.9039], ["O", "2i", 0.4499, 0.343, 0.0502]], "relaxed_in": "r²SCAN+rVV10", "starting_structure": "a measured one from the Crystallography Open Database"}, "ground_state": {"method": "r²SCAN+rVV10", "program": "dft", "energy_above_hull_meV_per_atom": 142, "band_gap_eV": 3.73, "magnetic_order": "none"}, "notes_on_the_results": {"notes": ["The valence bands are as high at the zone-boundary point k = (0.5, −0.5, 0.5), to within 0.01 eV.", "The conduction bands are as low at Γ, to within 0.01 eV.", "Spin–orbit coupling doesn't change the gap in r²SCAN on this structure, and so is taken not to change HSE06's."]}, "run_times": {"this_property": ["HSE06 single point with band energies (71 atoms, 12 k-points, bands at 7 k-points): 66 s on 32 vCPUs (Intel Xeon).", "r²SCAN single point, 2 runs (71 atoms): 12 s (18 k-points) and 44 s (72 k-points) on 16 vCPUs (Intel Xeon).", "r²SCAN single point with band energies, 3 runs (71 atoms, 18 k-points): from 10 s (bands at 29 k-points) to 43 s (bands at 79 k-points) on 16 vCPUs, summing to 79 s.", "r²SCAN+SOC single point with band energies (71 atoms, 18 k-points, with a search for the band edges over many further k-points): 24 s on 16 vCPUs (AMD EPYC).", "Together these used 78 vCPU-minutes.", "Of these, the runs added for a study of the band edges with spin–orbit coupling (methods run: r²SCAN, r²SCAN+SOC) used 42 vCPU-minutes.", "A calculation may also rest on runs that weren't added for it."]}}